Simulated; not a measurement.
{"formula": "Sr3RhRu2O9", "space_group": "P-3m1", "property": "relaxed structure and formation energy", "method": {"name": "r²SCAN", "program": "dft", "known_error": "On oxides and halides in our tests, it missed measured formation enthalpies by 0.07 eV per atom and volumes by 1% on average. Its competing phases and elements may have used any of our builds. Put on one zero, their energies agreed within 0.13 meV per atom in nine of ten, but about one magnetic run in fifty ended in another state."}, "notes": ["A learned potential took the relaxation's first steps, and DFT finished it. No distortion of lower symmetry was looked for, except any that an order of spins or orbitals brings, so the crystal may be unstable against one.", "The hull is built from a list of measured and predicted phases of these elements, in the same method. Most of those were relaxed by a learned potential and then loosely by DFT, which in a few left the potential's cell as it was.", "In our tests the cohesive energies of 22 transition metals missed by 0.4 eV per atom on average, and a compound carries its elements' errors in proportion.", "The states at the Fermi level are averaged over about 0.1 eV.", "A label such as Sr1 counts that element's sites, in the structure's order.", "The formation energy is relative to fcc Sr (ferromagnetic in r²SCAN, unlike the real metal; the moments lower that metal by about 8 meV per Sr atom), fcc Rh, hcp Ru and O₂ molecules.", "Our list of phases has no other structure of this formula, so none was compared.", "Without a U, r²SCAN can turn an insulating oxide or halide with moments into a metal.", "r²SCAN can give a metal moments that are too large, or that the real one lacks, and can choose the wrong order."], "values": {"formation_energy_eV_per_atom": -1.965, "energy_above_hull_meV_per_atom": 36, "cohesive_energy_eV_per_atom": 5.23, "band_gap_eV": 0.0, "states_at_fermi_level_per_eV_per_atom": 0.2, "unenhanced_sommerfeld_coefficient_mJ_per_K2_per_mol_of_atoms": 0.46, "density_g_per_cm3": 6.41, "volume_Å3_per_atom": 12.29, "magnetic_order": "ferromagnetic", "kind_of_order_is_decided_in_this_method": true, "net_moment_μB_per_formula_unit": 5.87, "dimensions_of_bonding": 3, "is_polar": false, "nearest_neighbours_Å": {"Ru–O": 1.94, "Rh–O": 2.0, "Sr–O": 2.77}, "neighbours": {"Sr1": "12 O (6 at 2.77 and 6 at 2.79 Å) [SrO₁₂ cuboctahedron]", "Sr2": "12 O (9 at 2.79 and 3 at 2.81 Å) [SrO₁₂ cuboctahedron]", "Rh": "6 O at 2.00 Å [RhO₆ octahedron]", "Ru": "6 O (3 at 1.94 and 3 at 1.98 Å) [RuO₆ octahedron]", "O1": "2 Ru at 1.98 Å (180° apart) and 4 Sr (2 at 2.79 and 2 at 2.81 Å)", "O2": "1 Ru at 1.94 Å, 1 Rh at 2.00 Å (Ru–O–Rh 179°) and 4 Sr (1 at 2.77 and 3 at 2.79 Å)"}, "shortest_distances_of_other_pairs_Å": {"Sr–Ru": 3.38, "Sr–Rh": 3.41, "Sr–Sr": 3.91, "Rh–Ru": 3.94, "Ru–Ru": 3.96}, "lowest_mixture_of_other_formulas": [{"formula": "SrRuO3", "space_group": "Pnma", "share_of_atoms": 0.444, "formation_energy_eV_per_atom": -2.052, "structure_is_from": "the Materials Project"}, {"formula": "Sr4Ru2O9", "space_group": "P321", "share_of_atoms": 0.333, "formation_energy_eV_per_atom": -2.319, "structure_is_from": "the Materials Project"}, {"formula": "Sr3Rh16O32", "space_group": "P-1", "share_of_atoms": 0.113, "formation_energy_eV_per_atom": -1.254, "structure_is_from": "the Materials Project"}, {"formula": "SrRh2O4", "space_group": "Pnma", "share_of_atoms": 0.109, "formation_energy_eV_per_atom": -1.602, "structure_is_by_analogy": true}], "energy_above_that_mixture_meV_per_atom": 36}, "structure": {"cell": {"a": 5.578, "c": 6.842}, "sites": [["Sr", "1a", 0, 0, 0], ["Sr", "2d", "1/3", "2/3", 0.3374], ["Rh", "1b", 0, 0, 0.5], ["Ru", "2d", "1/3", "2/3", 0.8321], ["O", "3e", 0.5, 0, 0], ["O", "6i", 0.168, 0.832, 0.671]], "relaxed_in": "r²SCAN", "before_relaxation": {"source": "a calculated one from the Alexandria database", "space_group": "P-3m1", "cell": {"a": 5.648, "c": 6.928}, "sites": [["Sr", "1a", 0, 0, 0], ["Sr", "2d", "1/3", "2/3", 0.3354], ["Rh", "1b", 0, 0, 0.5], ["Ru", "2d", "1/3", "2/3", 0.832], ["O", "3e", 0.5, 0, 0], ["O", "6i", 0.1672, 0.8328, 0.6715]]}}, "notes_on_the_results": {"notes": ["Through its 12 O, Sr1 shares faces with 6 Sr, 2 Rh and 6 Ru, and corners with 12 Sr. Through its 12 O, Sr2 shares faces with 6 Sr, 3 Rh and 5 Ru, and corners with 12 Sr. Through its 6 O, Rh shares faces with 8 Sr, and corners with 6 Ru. Through its 6 O, Ru shares faces with 8 Sr, and corners with 3 Rh and 3 Ru (Ru–O–Ru 180°).", "The calculation leaves out spin–orbit coupling, which is strong on Rh and Ru, and can change or remove the moments, and with them the order and any gap."]}, "run_times": {"relaxation_and_ground_state": ["The learned potential PET-MAD, first guess at the structure, which DFT may not use (15 atoms): 18 s on 4 vCPUs (AMD EPYC).", "r²SCAN single point, 5 runs (15 atoms): from 10 s (4×4×4 k-mesh, spin-polarised) to 29 s (144 k-points, spin-polarised, light settings) on 4 vCPUs (AMD EPYC), summing to 93 s.", "r²SCAN single point, 11 runs (spin-polarised): from 11 s (30 atoms, 72 k-points, light settings) to 59 s (60 atoms, 96 k-points, light settings) on 16 vCPUs (AMD EPYC), summing to 3.6 min.", "r²SCAN relaxation, 3 runs (spin-polarised): from 22 s (15 atoms, 288 k-points, 7 steps) to 34 s (15 atoms, 288 k-points, 6 steps) on 16 vCPUs (AMD EPYC), summing to 84 s.", "r²SCAN single point with band energies (15 atoms, 486 k-points, bands at 131 k-points, spin-polarised): 31 s on 16 vCPUs (AMD EPYC).", "Together these used 95 vCPU-minutes."]}}